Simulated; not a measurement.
{"material": "amorphous Fe₅₅P₁₉Co₁₈B₈", "nominal_atomic_percent": {"B": 8.0, "Co": 18.0, "Fe": 55.0, "P": 19.0}, "how_its_cells_were_made": "The learned potential PET-OMat-S 1.0 cooled 4 melts of about 100 atoms (starting temperature 2400 to 2800 K) at 67 to 77 K/ps, with its pressure corrected to DFT's, to 45% of their starting temperature, and then to 300 K in a few ps. VASP, in r²SCAN at one k-point, with collinear spin from a ferromagnetic start, then relaxed each glass's atoms and volume at 0 K. So fast a quench leaves more disorder than a real glass has, and the composition may really crystallise or unmix.", "cell": "Number 2 of 4. One cell's values scatter about the glass's.", "atoms_in_the_cell": {"B": 8, "Co": 18, "Fe": 56, "P": 20}, "structure": {"method": "A learned potential's quench, relaxed in r²SCAN by VASP.", "cubic_cell_side_angstrom": 10.425, "positions_angstrom": {"B": [[4.49, 2.83, 6.11], [0.04, 7.75, 2.08], [0.17, 3.04, 9.38], [3.19, 4.33, 2.87], [5.66, 4.11, 3.8], [2.41, 9.23, 9.19], [2.15, 9.15, 7.44], [0.87, 2.51, 2.43]], "Co": [[6.28, 3.33, 5.56], [4.83, 3.77, 9.68], [2.92, 0.47, 8.09], [7.26, 5.76, 8.43], [3.52, 7.86, 10.4], [1.27, 1.29, 3.97], [9.47, 3.49, 7.51], [6.76, 2.51, 3.16], [2.81, 2.51, 1.83], [5.3, 7.97, 5.89], [3.8, 8.03, 3.69], [1.84, 5.6, 6.48], [1.31, 10.32, 5.97], [7.12, 3.23, 8.33], [2.37, 7.93, 5.9], [10.0, 8.51, 6.56], [1.1, 8.84, 0.4], [3.28, 10.36, 0.19]], "Fe": [[3.07, 3.38, 7.68], [5.99, 5.76, 5.07], [5.06, 3.58, 1.74], [7.77, 7.55, 9.96], [2.74, 1.82, 5.79], [3.32, 5.71, 8.54], [1.14, 0.4, 1.89], [5.16, 9.53, 2.0], [0.83, 4.81, 8.53], [9.83, 4.83, 5.4], [4.02, 8.22, 8.01], [9.6, 6.17, 7.55], [9.14, 1.55, 9.02], [8.12, 9.5, 8.31], [5.71, 10.07, 7.49], [7.55, 9.42, 5.72], [0.02, 6.03, 3.27], [5.32, 1.24, 0.16], [4.17, 2.56, 3.93], [7.33, 10.36, 3.28], [10.09, 2.19, 5.49], [10.18, 6.6, 0.32], [9.46, 3.32, 3.31], [1.31, 1.35, 10.07], [5.3, 6.55, 9.42], [4.63, 5.84, 3.1], [5.57, 1.06, 5.35], [2.14, 3.67, 10.06], [0.48, 9.89, 8.51], [2.35, 6.1, 4.06], [5.08, 1.89, 7.79], [3.7, 9.95, 5.95], [3.79, 4.46, 5.15], [5.24, 4.59, 7.44], [1.47, 7.43, 8.46], [3.72, 5.3, 0.86], [7.82, 7.04, 6.12], [7.66, 1.39, 6.9], [5.7, 7.01, 1.34], [9.61, 0.02, 4.49], [9.21, 8.13, 4.07], [7.77, 0.1, 0.35], [9.37, 9.48, 2.06], [3.33, 0.23, 3.64], [6.62, 7.67, 3.62], [0.92, 1.85, 7.74], [1.55, 3.7, 4.09], [7.22, 2.78, 0.34], [8.44, 6.98, 1.94], [5.67, 9.17, 9.93], [1.28, 4.53, 1.81], [2.02, 6.96, 1.92], [6.99, 4.99, 2.43], [8.93, 4.38, 9.67], [1.19, 8.82, 3.74], [10.02, 2.67, 0.92]], "P": [[7.93, 1.78, 4.75], [8.21, 5.95, 4.08], [0.47, 6.93, 5.38], [3.91, 6.36, 6.39], [5.39, 9.47, 4.33], [9.25, 4.8, 1.5], [2.86, 9.06, 1.9], [8.31, 1.57, 1.93], [5.13, 1.28, 2.36], [9.98, 0.01, 0.1], [3.5, 1.96, 9.6], [6.86, 1.0, 9.01], [7.71, 4.65, 6.62], [7.2, 8.74, 1.5], [6.45, 7.89, 7.85], [9.79, 8.01, 8.93], [1.86, 6.03, 10.27], [1.18, 3.6, 6.36], [9.65, 0.31, 6.88], [6.5, 5.01, 0.1]]}}, "density": {"method": "The volume that VASP's r²SCAN gave after the learned potential's quench.", "known_error": "Against 31 measured amorphous metals it was 3% high on average, and its root-mean-square error in a change was 9%.", "g_per_cm3": 7.17}}